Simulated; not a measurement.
{"material": "amorphous SiO₂/largely crystalline HfO₂ with an oxide layer of 75% Ge and 25% In", "family": "dipole layers between amorphous silica and largely crystalline hafnia", "design": {"dopant": "In", "codopant": "Ge", "share": 75}, "added_cations_1e14_per_cm2": {"Ge": 5.44, "In": 1.81}, "method": "Learned potentials made this structure. NEP89 quenched the two films, and PET-MAD relaxed them, and then, with every mass set to 25 u, melted the middle of the stack at 5000 K, held it at 3200 K for 4.5 ps, cooled it to 1400 K in 9 ps and then to 100 K, and relaxed it. r²SCAN at 500 eV (PAW, Γ point, dipole correction) then relaxed it for up to 12 steps, towards 0.12 eV/Å. Atoms tagged 0 stayed where the potentials put them, and those tagged 2 moved as one body. The undoped stacks' and crystalline oxides' values were calculated beforehand in the DFT code, with the same PAW files. A threshold shift is the vacuum step of a blank, which is the same stack with a layer of HfO₂, less this stack's.", "check_against_measurements": "This method missed its check: for six elements, differences between mean shifts were 0.32 V off, where 0.25 was allowed and predicting no change gives 0.44. That supports a large change's direction, and not its size. The other quantities are unchecked. No measured shift was compared for Ge. No measured shift was compared for In.", "limits": "There is no silicon channel, gate metal or fixed charge, and the layer was put at the interface by hand. The potentials have no explicit long-range electrostatics. PET-MAD's energies favour large dipoles more than r²SCAN's do, so it probably exaggerates differences between layers. The slab's free faces can set its gap. The melt's height is fixed by an assumed volume for each oxide, which the added thickness mostly repeats.", "note": "This is one small glass. Its step scatters from glass to glass by 0.6 to 1.2 V, depending on the layer, so only the mean of many is a prediction. A state's shares are as the DFT code divides it among the atoms, and another division would give other shares.", "zero_of_the_shifts": "The blank only adds HfO₂ to HfO₂, which should shift nothing, yet its vacuum step lies 0.26 ± 0.05 V from that of the stack with no layer, for an unknown cause. So the zero of these shifts is unsure by about that much, and those from the blank were mostly more negative than the measured ones. This layer's mean shift is negative from the blank and positive from the stack with no layer, so the calculation doesn't show which way it moves a threshold.", "threshold_shift_of_all_cells_V": {"mean": -0.107, "standard_error": 0.071, "cells": 124, "mean_from_the_stack_with_no_layer": 0.168}, "r2SCAN": {"vacuum_step_hafnia_less_silica_eV": -1.31, "slab_gap_eV": 3.211, "highest_filled_state_shares": {"O": 0.94, "Si": 0.0, "Hf": 0.05, "Ge": 0.0, "In": 0.0}, "lowest_empty_state_shares": {"O": 0.57, "Si": 0.04, "Hf": 0.03, "Ge": 0.11, "In": 0.26}, "threshold_shift_V": 0.576, "largest_force_left_eV_per_angstrom": 0.047, "dopants": {"Ge": {"effective_coordination_number": 4.22, "oxygen_bond_angstrom": 1.788, "share_of_its_oxygens_on_Si": 0.27, "share_of_its_oxygens_on_Hf": 0.45}, "In": {"effective_coordination_number": 3.83, "oxygen_bond_angstrom": 2.085, "share_of_its_oxygens_on_Si": 0.33, "share_of_its_oxygens_on_Hf": 0.17}}, "Si_O_Si_bridges": 44, "oxygens_on_one_Si": 8, "O_O_bonds": 0}, "structure_from_the_learned_potentials": {"cell_angstrom": [10.5, 10.5, 29.0], "elements": "O O Si O O O O O O O Si O O O Si Si O O Si Si O O Si Si O O Si O Si Si O Si Si Si Si Si O Si Si O Si O Si O O O O O Si O O O O O O Si O O O O O O O Si O O Si O O O O O O Hf Hf Hf O O O Hf O O O O O Hf O O O Hf Hf Hf O O O Hf O O O O O Hf O O O O O O O Hf O O O O Hf O Hf O O Hf Hf O O O Hf O O O O O Hf O Hf Hf Hf Hf O Hf O O O Hf O Hf O Ge Ge O O O Ge Ge In O O O Ge O O O O In O O O Ge O", "tags": "10100010110100101111011010000011100011111111101011110000100000100001011122112221211122111112122221211212212122121111121221112222222111121112222111111111111111111111111", "positions_angstrom": [[8.59, 9.018, 9.995], [10.096, 2.97, 6.089], [1.317, 9.636, 11.216], [10.276, 7.886, 8.212], [8.275, 9.634, 7.569], [0.673, 5.413, 7.33], [7.662, 3.406, 10.165], [6.567, 9.819, 5.424], [1.131, 6.315, 9.775], [1.046, 0.554, 11.992], [7.968, 6.648, 6.438], [6.743, 6.34, 13.362], [10.433, 0.871, 7.633], [6.603, 4.826, 8.43], [6.706, 7.169, 11.979], [10.237, 1.318, 6.079], [7.29, 3.823, 13.076], [10.158, 2.636, 12.982], [10.134, 1.358, 11.98], [2.104, 5.457, 10.744], [8.426, 7.992, 5.582], [3.36, 2.159, 11.305], [6.091, 3.077, 12.266], [3.906, 7.888, 7.988], [3.338, 6.426, 11.153], [9.047, 0.356, 5.454], [1.273, 0.52, 8.464], [5.052, 3.951, 6.608], [8.095, 9.594, 5.956], [8.754, 8.41, 8.52], [5.523, 4.005, 11.013], [3.874, 7.943, 11.037], [3.134, 2.667, 9.774], [2.573, 0.771, 5.924], [4.541, 2.48, 7.059], [5.128, 10.182, 6.089], [2.748, 9.002, 11.561], [3.517, 2.163, 12.949], [9.021, 9.136, 11.551], [7.898, 8.256, 12.28], [6.659, 4.679, 10.043], [5.32, 7.993, 11.79], [7.643, 5.124, 13.956], [2.691, 4.223, 9.873], [1.404, 4.993, 12.146], [2.347, 10.496, 7.36], [2.433, 3.05, 13.821], [4.578, 6.407, 7.839], [9.248, 3.355, 10.008], [9.711, 4.559, 10.971], [6.991, 6.147, 10.723], [9.808, 1.914, 10.492], [7.896, 7.128, 8.007], [5.435, 1.147, 6.771], [3.135, 2.264, 6.263], [9.962, 4.317, 7.051], [8.995, 0.152, 12.281], [4.354, 2.448, 8.666], [2.32, 7.533, 7.749], [6.473, 6.124, 6.081], [8.878, 5.3, 6.328], [1.109, 0.936, 5.244], [4.144, 8.392, 9.499], [0.96, 6.769, 8.224], [9.624, 3.639, 8.498], [4.681, 8.892, 6.974], [5.628, 5.337, 7.231], [1.867, 1.859, 9.159], [3.78, 10.468, 5.165], [0.072, 8.667, 11.666], [3.708, 0.679, 13.459], [1.118, 9.911, 9.627], [5.84, 5.628, 21.824], [7.094, 2.126, 23.406], [8.526, 3.912, 18.632], [5.981, 2.136, 19.664], [8.563, 5.63, 22.011], [5.84, 2.127, 21.824], [5.802, 0.377, 23.781], [3.786, 7.417, 18.135], [5.801, 7.383, 23.78], [3.352, 7.862, 14.04], [4.24, 2.073, 18.354], [7.187, 3.855, 20.125], [0.548, 3.879, 23.772], [9.679, 7.378, 22.299], [6.58, 1.534, 12.113], [4.845, 7.25, 20.021], [7.478, 5.645, 18.296], [3.264, 0.242, 18.521], [0.653, 9.822, 16.477], [7.097, 9.125, 23.406], [7.227, 0.639, 20.078], [3.315, 2.129, 22.02], [5.843, 9.123, 21.822], [9.677, 3.878, 22.298], [0.548, 0.378, 23.773], [7.525, 7.851, 19.614], [8.564, 9.127, 22.012], [5.998, 9.782, 15.076], [5.108, 9.226, 18.019], [4.427, 7.381, 22.31], [9.989, 5.499, 18.174], [8.244, 7.376, 23.829], [2.989, 3.878, 23.832], [7.152, 5.117, 15.533], [5.801, 3.881, 23.781], [2.604, 8.79, 19.008], [8.242, 3.878, 23.824], [1.84, 9.127, 23.406], [2.587, 5.887, 18.998], [0.547, 7.378, 23.773], [1.745, 3.518, 19.404], [10.314, 7.346, 20.102], [6.05, 5.595, 19.734], [5.331, 7.453, 16.404], [0.509, 1.865, 19.591], [0.591, 5.622, 21.816], [4.93, 5.369, 17.779], [1.841, 5.626, 23.404], [7.096, 5.628, 23.405], [4.405, 5.117, 14.958], [9.559, 2.218, 18.011], [7.907, 7.962, 16.66], [9.678, 0.379, 22.3], [3.312, 9.131, 22.02], [2.988, 0.379, 23.835], [3.313, 5.63, 22.018], [0.587, 2.126, 21.818], [8.244, 0.377, 23.827], [4.429, 0.379, 22.311], [9.904, 0.264, 20.195], [8.856, 7.28, 18.262], [0.762, 9.315, 19.746], [6.333, 9.476, 19.778], [4.429, 3.881, 22.309], [1.595, 5.575, 14.655], [3.379, 3.942, 18.372], [9.566, 0.327, 16.085], [0.59, 9.124, 21.818], [8.561, 2.127, 22.012], [1.842, 2.128, 23.404], [2.987, 7.378, 23.833], [0.779, 5.448, 19.706], [9.279, 5.261, 13.744], [2.034, 7.249, 14.992], [10.314, 4.388, 12.6], [4.854, 3.024, 13.293], [2.652, 3.731, 16.574], [2.042, 0.532, 20.191], [2.808, 4.337, 14.965], [5.584, 5.731, 16.076], [7.045, 0.809, 13.946], [7.591, 1.935, 15.484], [4.681, 4.021, 20.087], [9.896, 3.815, 20.174], [8.276, 1.263, 16.975], [0.772, 8.459, 15.013], [7.13, 2.512, 17.978], [2.819, 10.199, 16.461], [4.694, 0.306, 20.136], [3.866, 9.679, 14.754], [7.275, 10.351, 17.598], [2.566, 7.19, 16.657], [1.186, 0.595, 18.052], [6.488, 8.999, 16.631], [10.383, 8.709, 17.954]]}, "structure_after_r2SCAN": {"cell_angstrom": [10.5, 10.5, 29.0], "elements": "O O Si O O O O O O O Si O O O Si Si O O Si Si O O Si Si O O Si O Si Si O Si Si Si Si Si O Si Si O Si O Si O O O O O Si O O O O O O Si O O O O O O O Si O O Si O O O O O O Hf Hf Hf O O O Hf O O O O O Hf O O O Hf Hf Hf O O O Hf O O O O O Hf O O O O O O O Hf O O O O Hf O Hf O O Hf Hf O O O Hf O O O O O Hf O Hf Hf Hf Hf O Hf O O O Hf O Hf O Ge Ge O O O Ge Ge In O O O Ge O O O O In O O O Ge O", "tags": "10100010110100101111011010000011100011111111101011110000100000100001011122112221211122111112122221211212212122121111121221112222222111121112222111111111111111111111111", "positions_angstrom": [[8.565, 8.977, 9.998], [10.096, 2.97, 6.089], [1.302, 9.56, 11.19], [10.276, 7.886, 8.212], [8.275, 9.634, 7.569], [0.673, 5.413, 7.33], [7.703, 3.402, 10.154], [6.567, 9.819, 5.424], [1.156, 6.264, 9.752], [1.078, 0.463, 12.005], [7.968, 6.648, 6.438], [6.722, 6.187, 13.33], [10.433, 0.871, 7.633], [6.603, 4.826, 8.43], [6.695, 7.101, 11.998], [10.237, 1.318, 6.079], [7.351, 3.664, 12.824], [10.26, 2.569, 12.997], [10.158, 1.295, 11.989], [2.135, 5.421, 10.724], [8.426, 7.992, 5.582], [3.486, 1.82, 11.173], [6.176, 2.859, 12.047], [3.906, 7.888, 7.988], [3.421, 6.365, 10.998], [9.047, 0.356, 5.454], [1.273, 0.52, 8.464], [5.052, 3.951, 6.608], [8.095, 9.594, 5.956], [8.754, 8.41, 8.52], [5.506, 3.88, 10.917], [3.895, 7.895, 10.998], [3.154, 2.572, 9.768], [2.573, 0.771, 5.924], [4.541, 2.48, 7.059], [5.128, 10.182, 6.089], [2.745, 8.925, 11.557], [3.692, 1.783, 12.787], [9.019, 9.081, 11.548], [7.884, 8.192, 12.278], [6.655, 4.638, 10.029], [5.301, 7.951, 11.841], [7.61, 4.902, 13.808], [2.694, 4.097, 9.998], [1.45, 5.067, 12.152], [2.347, 10.496, 7.36], [2.489, 2.492, 13.611], [4.578, 6.407, 7.839], [9.298, 3.334, 10.027], [9.795, 4.487, 11.027], [6.939, 6.106, 10.719], [9.846, 1.884, 10.502], [7.896, 7.128, 8.007], [5.435, 1.147, 6.771], [3.135, 2.264, 6.263], [9.962, 4.317, 7.051], [9.046, 0.084, 12.221], [4.354, 2.448, 8.666], [2.32, 7.533, 7.749], [6.473, 6.124, 6.081], [8.878, 5.3, 6.328], [1.109, 0.936, 5.244], [4.176, 8.416, 9.489], [0.96, 6.769, 8.224], [9.624, 3.639, 8.498], [4.681, 8.892, 6.974], [5.628, 5.337, 7.231], [1.847, 1.86, 9.14], [3.78, 10.468, 5.165], [0.07, 8.574, 11.615], [4.145, 0.314, 13.353], [1.14, 9.887, 9.61], [5.741, 4.989, 21.518], [6.996, 1.487, 23.1], [8.402, 3.283, 18.319], [5.872, 1.495, 19.368], [8.464, 4.991, 21.705], [5.742, 1.488, 21.518], [5.704, -0.262, 23.475], [3.626, 6.791, 17.859], [5.702, 6.744, 23.474], [3.05, 7.272, 13.747], [4.124, 1.436, 18.071], [7.072, 3.23, 19.81], [0.449, 3.24, 23.466], [9.581, 6.74, 21.993], [6.599, 1.318, 11.825], [4.703, 6.62, 19.723], [7.355, 5.008, 17.979], [3.129, -0.381, 18.204], [0.441, 9.237, 16.17], [6.998, 8.486, 23.1], [7.1, -0.01, 19.781], [3.217, 1.49, 21.714], [5.745, 8.484, 21.516], [9.579, 3.239, 21.992], [0.45, -0.261, 23.467], [7.354, 7.164, 19.325], [8.466, 8.488, 21.706], [5.787, 9.154, 14.804], [4.935, 8.633, 17.731], [4.328, 6.742, 22.004], [9.869, 4.877, 17.858], [8.146, 6.738, 23.523], [2.891, 3.24, 23.526], [6.983, 4.604, 15.3], [5.703, 3.242, 23.475], [2.456, 8.172, 18.694], [8.144, 3.24, 23.518], [1.741, 8.488, 23.1], [2.456, 5.251, 18.72], [0.449, 6.739, 23.467], [1.619, 2.886, 19.141], [10.167, 6.707, 19.793], [5.963, 4.996, 19.439], [5.143, 6.867, 16.156], [0.369, 1.236, 19.268], [0.492, 4.984, 21.51], [4.801, 4.742, 17.515], [1.742, 4.987, 23.098], [6.998, 4.99, 23.1], [4.163, 4.652, 14.738], [9.414, 1.589, 17.694], [7.723, 7.34, 16.389], [9.58, -0.26, 21.994], [3.214, 8.492, 21.714], [2.89, -0.26, 23.529], [3.215, 4.991, 21.712], [0.489, 1.487, 21.512], [8.146, -0.262, 23.521], [4.33, -0.26, 22.005], [9.788, -0.359, 19.896], [8.712, 6.647, 17.96], [0.625, 8.687, 19.438], [6.192, 8.84, 19.47], [4.331, 3.242, 22.003], [1.303, 4.88, 14.561], [3.269, 3.302, 18.163], [9.382, -0.25, 15.76], [0.491, 8.485, 21.512], [8.462, 1.489, 21.706], [1.743, 1.489, 23.098], [2.889, 6.74, 23.527], [0.64, 4.809, 19.397], [9.227, 5.138, 13.723], [1.787, 6.619, 14.755], [10.414, 4.331, 12.675], [4.981, 2.702, 13.157], [2.514, 3.063, 16.37], [1.918, -0.088, 19.864], [2.653, 3.753, 14.816], [5.412, 5.16, 15.834], [6.396, 0.434, 13.683], [7.345, 1.342, 15.176], [4.578, 3.391, 19.811], [9.769, 3.185, 19.858], [8.076, 0.663, 16.63], [0.5, 7.781, 14.786], [6.986, 1.888, 17.678], [2.629, 9.601, 16.104], [4.568, -0.337, 19.836], [3.697, 9.061, 14.434], [7.112, 9.738, 17.284], [2.388, 6.542, 16.385], [1.038, -0.047, 17.746], [6.315, 8.396, 16.339], [10.204, 8.109, 17.66]]}, "run_times": ["melt and quench of 2 cells with the learned potential PET-MAD, 64 runs (167 atoms): 2,345 to 8,513 s each on 4 vCPUs (AMD EPYC, Intel Xeon).", "r²SCAN relaxation, 126 runs (167 atoms): 116 to 744 s each on 16 vCPUs (AMD EPYC, Intel Xeon).", "HSE06 single point, 4 runs (167 atoms): 436 to 985 s each on 16 vCPUs (AMD EPYC, Intel Xeon).", "r²SCAN relaxation (167 atoms): 988 s on 16 vCPUs (Intel Xeon)."]}